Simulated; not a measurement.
{"formula": "Ba2MgMoO6", "space_group": "Fm-3m", "property": "vacancy", "of": {"defect": "Mg vacancy", "charge": 0}, "method": {"name": "r²SCAN supercell, relaxed in a fixed cell", "program": "dft", "known_error": "In 25 pure metals the vacancy's energy was 0.3 eV from the measured one on average and up to 1.1 eV off, and five vacancies other than O's in compounds with a gap were 0.2 to 1.1 eV too low; no alloy or metallic compound was checked, and of magnetic compounds only two oxides, whose O vacancies were 0.3 and 0.9 eV too high."}, "notes": ["It is in a supercell of 80 atoms that repeats every 11.5 Å.", "In the compound the chemical potential of Mg is at most its element's, and wherever it is lower, the vacancy costs less by as much.", "Only the neutral defect was calculated, though in a crystal with a gap a charged one may cost less.", "The remaining notes are on the crystal's structure and ground state.", "The gap in r²SCAN is typically 20 to 30% too narrow, by our tests."], "caution": "Some of these results are doubtful; see the notes after them.", "structure": {"cell": {"a": 8.098}, "sites": [["Ba", "8c", 0.25, 0.25, 0.25], ["Mg", "4a", 0, 0, 0], ["Mo", "4b", 0.5, 0.5, 0.5], ["O", "24e", 0.2618, 0, 0]], "relaxed_in": "r²SCAN", "starting_structure": "a calculated one from the Materials Cloud three-dimensional crystals database, as copied in the data set Massive Atomic Diversity"}, "values": {"formation_energy_with_its_atom_put_in_its_element_eV": 8.98, "the_same_with_no_atom_moved_eV": 10.18, "element_as": "hcp Mg (space group P6_3/mmc)", "change_of_net_moment_muB": 0.0}, "ground_state": {"method": "r²SCAN", "program": "dft", "energy_above_hull_meV_per_atom": 0, "magnetic_order": "none"}, "notes_on_the_results": {"notes": ["Relaxing moves the nearest atoms: 6 O by 0.11 Å outwards.", "The crystal's gap in r²SCAN is 2.50 eV, and the vacancy leaves 2.0 holes in the valence band or near it. Electrons or holes crowd the band of so small a cell, and an estimate of that, 0.20 eV, has been taken off the energy. Even so, the vacancy's energy can lie 0.5 eV from a lone one's.", "Many real oxides, nitrides and halides trap a hole on one or two anions beside a cation's vacancy, and a functional without exact exchange tends to spread it. So such a vacancy's empty levels may lie much deeper in the gap, and nothing here shows that it is a shallow acceptor.", "A learned potential (PET-OMat) gave DFT its first guess, and found no other low minimum by pushing the atoms around this vacancy. A further starting structure for DFT had a new bond between two of the vacancy's anions. That gave no clearly lower form. Also relaxed: the same site from a starting structure with bonded anions, 0.48 eV higher (its largest move is O's 0.75 Å, its shortest new contact is O–O at 1.51 Å and its highest filled level lies about 1.1 eV above the valence band)."]}, "run_times": {"this_property": ["The learned potential PET-OMat, relaxations of a supercell with a vacancy (79 atoms, 1 defect position): 52 s on 16 vCPUs (AMD EPYC).", "r²SCAN relaxation in a fixed cell, 3 runs (2×2×2 k-mesh): from 15 s (80 atoms, 5 steps) to 34 s (79 atoms, 9 steps) on 16 vCPUs (AMD EPYC), summing to 66 s.", "r²SCAN single point, 5 runs (79 atoms): from 13 s (16 k-points) to 35 s (2×2×2 k-mesh, spin-polarised) on 16 vCPUs (AMD EPYC), summing to 2.1 min.", "r²SCAN single point, 3 runs: from 5 s (10 atoms, 4×4×4 k-mesh) to 23 s (79 atoms, 2×2×2 k-mesh) on 4 vCPUs (AMD EPYC), summing to 34 s.", "Together these used 68 vCPU-minutes.", "Its runs, timed or not, include those on the perfect crystal, but not any shared ones behind its element's energy."]}}